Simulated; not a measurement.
{"formula": "ScTaIr2Sb2", "space_group": "Pmn2_1", "property": "large polarons", "method": {"name": "r²SCAN, by Fröhlich's model and Feynman's solution of it, from the band masses, the Born charges and the vibrations at Γ", "program": "dft", "known_error": "In our tests on six simple semiconductors and halides, the electrons' coupling lay within 20% of the value that follows from measurements in five (listed by Devreese, arXiv:cond-mat/0004497) and was half of it in CuCl (whose measured phonon we took from memory), and holes, edges of d or f bands and compounds of Pb, Bi or Po weren't tested."}, "notes": ["Spin–orbit coupling is left out. Where an edge is made of the levels of Ta or Ir or Sb, other than s levels, it can change that carrier's mass severalfold, and the other values change with the mass.", "Masses are in electron masses, at the polar phonons' energy from each band edge, and α is the Fröhlich coupling. The model leaves out short-range forces, which can trap a carrier whatever its α.", "Here k is in the reciprocal vectors of the cell that is given.", "The remaining notes are on the crystal's structure and ground state.", "With spin–orbit coupling a gap in r²SCAN is usually too narrow, so it needn't be nearer the real one than the gap without."], "caution": "Some of these results are doubtful; see the notes after them.", "structure": {"cell": {"a": 4.419, "b": 8.841, "c": 6.244}, "sites": [["Sc", "2a", 0, 0.1243, 0], ["Ta", "2a", 0, 0.623, 0.013], ["Ir", "2a", 0, 0.3865, 0.2726], ["Ir", "2a", 0, 0.8612, 0.2415], ["Sb", "2a", 0, 0.12, 0.4972], ["Sb", "2a", 0, 0.6315, 0.5181]], "relaxed_in": "r²SCAN", "starting_structure": "a calculated one from the Open Quantum Materials Database"}, "values": {"electron_frohlich_coupling": 0.341, "electron_polaron_binding_meV": 9.4, "electron_polaron_mass_m_e": 0.67, "hole_frohlich_coupling": 0.437, "hole_polaron_binding_meV": 12, "hole_polaron_mass_m_e": 0.68, "mean_longitudinal_polar_phonon_meV": 28}, "ground_state": {"method": "r²SCAN", "program": "dft", "energy_above_hull_meV_per_atom": 0, "magnetic_order": "none"}, "notes_on_the_results": {"notes": ["ε∞ is 15.09 and ε₀ is 21.4, and 1/ε∞ − 1/ε₀, as a mean over directions, is 0.0194. The longitudinal polar modes that screen most lie between 25 and 32 meV.", "Electrons, at a point near k = (0.44, 0, 0): the conductivity mass is 0.63, and α uses ⟨√m⟩² = 0.62. Summed over the polar modes, α is 0.34, and with a mean phonon of 28 meV the length √(ħ/2mω) is 14.9 Å. The polaron is bound by 9.4 meV, and its mass is 0.67.", "Holes, at the zone-boundary point k = (0, 0.5, 0): the conductivity mass is 0.61, and α uses ⟨√m⟩² = 1.0. Summed over the polar modes, α is 0.44, and with a mean phonon of 28 meV the length √(ħ/2mω) is 11.7 Å. The polaron is bound by 12.1 meV, and its mass is 0.68. With the band's anisotropy, the coupling adds to the polaron's mass, to first order, as α = 0.64 would in a round band. By direction and band, the masses run from about 0.32 to 67 or more, so one mass stands for them only roughly.", "Each band within 0.12 eV of an edge is calculated out to 0.4 Å⁻¹ from it, and interpolated smoothly between the calculated directions. The conductivity mass is from the carriers' mean squared speed in those bands, by Boltzmann's weights. Their kT is set to two fifths of the phonons' energy, so that a parabolic band's current would be carried at that energy.", "For the coupling and the range of masses, a band is taken as a parabola in each direction, which understates α and the polaron's mass where it flattens further out. Where it doesn't reach the phonons' energy, the parabola is fitted where it comes nearest to that, and is rough. In the coupling, a split-off band counts by its Boltzmann factor at 300 K, or is left out if it's over 0.04 eV away and flat in some direction. A polaron's mass is the conductivity mass times the factor that Feynman's whole solution gives for the ellipsoid that best fits its band.", "With so narrow a calculated gap, ε∞ and a light band's mass can be far off, and the polarons' values with them.", "The remaining notes are on the crystal's structure and ground state.", "Without spin–orbit coupling, a narrow gap in r²SCAN of a compound of Sb, Te, Hg or Tl can be too wide as well as too narrow."]}, "run_times": {"this_property": ["r²SCAN DFPT Γ-point phonons, permittivity and Born charges with their ground state (12 atoms, 96 k-points, further k-points of its own for the field's response): 3.5 min on 16 vCPUs (Intel Xeon).", "r²SCAN single point with band energies (12 atoms, 96 k-points, bands at 99 k-points): 32 s on 16 vCPUs (Intel Xeon).", "r²SCAN single point with band energies, 2 runs (12 atoms, 96 k-points): 22 s (bands at 1 k-point) and 55 s (bands at 56 k-points) on 4 vCPUs (Intel Xeon).", "r²SCAN single point with band energies (12 atoms, 96 k-points, bands at 169 k-points): 2.1 min on 4 vCPUs (Intel Xeon).", "Together these used 78 vCPU-minutes."]}}